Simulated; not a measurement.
{"formula": "NdCuOSe", "space_group": "P4/nmm", "property": "relaxed structure and formation energy", "method": {"name": "r²SCAN", "program": "our DFT code", "known_error": "On compounds of trivalent lanthanides with 4f in the core in our tests, it missed measured volumes by 1.5% and five formation enthalpies by 0.1 eV per atom on average. Its competing phases and elements may have used any of our builds. Put on one zero, their energies agreed within 0.13 meV per atom in nine of ten, but about one magnetic run in fifty ended in another state."}, "notes": ["A learned potential took the relaxation's first steps, and DFT finished it. No distortion of lower symmetry was looked for, except any that an order of spins or orbitals brings, so the crystal may be unstable against one.", "The hull is built from a list of measured and predicted phases of these elements, in the same method. Most of those were relaxed by a learned potential and then loosely by DFT, which in a few left the potential's cell as it was.", "The formation energy is relative to double hcp Nd, fcc Cu, O₂ molecules and trigonal Se.", "Our list of phases has no other structure of this formula, so none was compared.", "Nd is calculated as trivalent, with its 4f electrons held in the core, so their moment and levels are left out. Its PAW file is pslibrary's, regenerated with an added f projector that was set by agreement with VASP.", "Holding 4f in the core leaves false steps in formation energy from one lanthanide to the next. In our tests against measurement, and relative to La₂O₃, the sesquioxides in plain r²SCAN are bound too weakly by 0.4 eV for each Pr, 0.25 for Nd and 0.1 for Sm, and too strongly by up to 0.1 for Tb to Er and 0.2 for Tm. Gd's and Lu's, with 4f in the valence, are 0.15 and 0.2 too weak on that scale. The steps are smaller in alloys. The energy above the hull mostly cancels these steps. A frozen 4f shell overstates the lanthanides' contraction. In our r²SCAN tests against measured cells, insulators' volumes were typically 2% too large with Pr or Nd and 1 to 2% too small with Dy to Tm, against 0.5% too large with Y, La or Lu.", "r²SCAN puts Cu's and Ag's filled d levels too high, so such a compound's gap is typically 0.6 to 1.1 eV too narrow, and can close."], "values": {"formation_energy_eV_per_atom": -2.136, "energy_above_hull_meV_per_atom": 0, "band_gap_eV": 1.86, "gap_is_direct": true, "least_direct_gap_eV": 1.86, "density_g_per_cm3": 7.17, "volume_Å3_per_atom": 17.54, "magnetic_order_without_4f_moments": "none", "dimensions_of_bonding": 3, "is_polar": false, "nearest_neighbours_Å": {"Nd–O": 2.33, "Cu–Se": 2.51}, "neighbours": {"Nd": "4 O at 2.33 Å and 4 Se at 3.29 Å [1 more Se at 4.08 Å]", "Cu": "4 Se at 2.51 Å and 4 Cu at 2.83 Å [CuSe₄ tetrahedron]", "O": "4 Nd at 2.33 Å", "Se": "4 Cu at 2.51 Å and 4 Nd at 3.29 Å"}, "shortest_distances_of_other_pairs_Å": {"Nd–Nd": 3.71, "Nd–Cu": 3.76}, "lowest_mixture_of_other_formulas": [{"formula": "Nd2O2Se", "space_group": "P-3m1", "share_of_atoms": 0.625, "formation_energy_eV_per_atom": -3.303, "structure_is_from": "the Materials Project"}, {"formula": "Cu3Se2", "space_group": "P-42_1m", "share_of_atoms": 0.312, "formation_energy_eV_per_atom": -0.191, "structure_is_from": "the Materials Project"}, {"formula": "Cu", "share_of_atoms": 0.062}], "energy_above_that_mixture_meV_per_atom": -11}, "structure": {"origin_choice": 2, "cell": {"a": 3.997, "c": 8.78}, "sites": [["Nd", "2c", 0.25, 0.25, 0.3628], ["Cu", "2a", 0.75, 0.25, 0], ["O", "2b", 0.75, 0.25, 0.5], ["Se", "2c", 0.25, 0.25, 0.8279]], "relaxed_in": "r²SCAN", "before_relaxation": {"source": "a calculated one, made by putting other elements into a structure from the Materials Project or the Crystallography Open Database and relaxing it with the learned potential PET-OMat", "space_group": "P4/nmm", "origin_choice": 2, "cell": {"a": 4.022, "c": 8.748}, "sites": [["Nd", "2c", 0.25, 0.25, 0.3629], ["Cu", "2a", 0.75, 0.25, 0], ["O", "2b", 0.75, 0.25, 0.5], ["Se", "2c", 0.25, 0.25, 0.8259]]}}, "notes_on_the_results": {"notes": ["Through its 4 O and 4 Se, Nd shares faces with 4 Nd, edges with 4 Nd and 4 Cu, and corners with 4 Nd and 8 Cu. Through its 4 Se, Cu shares edges with 4 Nd and 4 Cu, and corners with 8 Nd and 4 Cu (Cu–Se–Cu 106°).", "The relaxed crystal is itself among the listed phases, one built by analogy with a form of SmCuOSe.", "No moments survive from a start with parallel spins.", "The band gap is direct, at Γ."]}, "run_times": {"relaxation_and_ground_state": ["The learned potential PET-OMat, first guess at the structure, which DFT may not use (8 atoms): 10 s on 4 vCPUs (AMD EPYC).", "Our DFT code, r²SCAN single point, 2 runs (8 atoms): 12 s (64 k-points, spin-polarised) and 16 s (294 k-points) on 4 vCPUs (Intel Xeon).", "Our DFT code, r²SCAN relaxation (8 atoms, 64 k-points, 7 steps): 15 s on 4 vCPUs (Intel Xeon).", "Our DFT code, r²SCAN single point with band energies, 2 runs (8 atoms, 64 k-points): 8 s (bands at 3 k-points) and 13 s (bands at 63 k-points) on 4 vCPUs (Intel Xeon).", "Together these used 4.9 vCPU-minutes."]}}